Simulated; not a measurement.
{"series": "Wet etching by H₂O₂, as an oxidant, with 3 further water molecules: Si–Si bonds of a centre with H in cages cut from silicon", "what_changes": "the site", "about": "These values are gathered from the members' own records, and the series may have further members that aren't given here. A pair of members is compared in the methods that have both. The methods disagree on it if two put it in opposite orders, each by more than any stated margin, and it's otherwise too close to tell if one is within that margin. Signs are counted likewise. A percentage is null where the mean size is within the margin. Agreement between methods doesn't show that they're right.", "quantities": [{"quantity": "the free-energy barrier at 25 °C, in kJ/mol, as the largest rise from the separate reactants, their complex or an intermediate", "methods_and_checks": ["Each cluster is a free molecule, whose name gives the bond that breaks after a dash, or as atoms 1 and 2 of its SMILES, and one step's rate isn't a film's etch rate. The functionals' values are def2-TZVPD single points by PySCF 2.15.1, in SMD water unless another continuum is named, on B3LYP-D4's structures, which a learned potential proposed, and with B3LYP-D4's vibrations. Any CCSD(T) is Psi4 1.11's DLPNO, with MP2's correction to the basis limit and ωB97M-V's solvation. The separate reactants are the cluster alone, and the etchant with its waters, each at 1 mol/L but for water, which is pure. Every method's barrier is along the path whose top is the lowest found by ωB97M-V, though it may start from a minimum beside that path, and every method's highest free energy is on that same path, which needn't be the lowest by the other methods. These calculations missed their check against measurements. ωB97M-V's barriers are 13 kJ/mol (17%) off on average for molecules in water, and order 49 of 53 clearly different pairs rightly, but its differences are about as far off as the measured ones are large. Against films' etch rates it's 27 kJ/mol (30%) off for Si, Ge and their compounds, and 44 (54%) too low for metals' oxides. It orders only 24 of 35 clear pairs of films rightly, and wrongly makes nitride faster than silica in dilute HF, and Ge slower than Si in H₂O₂.", "In our oxidations by peroxides, ωB97M-V is on average 14 kJ/mol (about 12% of the barrier) above CCSD(T) at 100 highest saddles whose O–O is over 1.7 Å, by up to 49, but on average level with it at 292 shorter ones. So a barrier with a long O–O is probably too high, and its choice between two mechanisms with unlike O–O lengths is unreliable.", "The products' complex is the lowest oxidised form that was found, which may lie further steps beyond the last saddle."], "members": [{"member": "SiH–Si at a corner of a ten-atom cage cut from silicon and capped with H, as on a (111) face", "note": "Oxidation in one step.", "ωB97M-V": 120.9, "PBE0-D3(BJ)": 118.7, "r²SCAN-D4": 95.1, "LC-ωPBE-D3(BJ)": 139.3, "ωB97M-V in C-PCM": 130.4}, {"member": "SiH₂–Si on an edge of a ten-atom cage cut from silicon and capped with H, as on a (100) face", "note": "Oxidation in several steps. Its record lists a doubt.", "ωB97M-V": 129.2, "PBE0-D3(BJ)": 125.1, "r²SCAN-D4": 102.0, "LC-ωPBE-D3(BJ)": 149.6, "ωB97M-V in C-PCM": 142.0}, {"member": "SiH–Si across the dimer of a nine-atom cage cut from Si(100) and capped with H", "note": "Oxidation in several steps.", "ωB97M-V": 120.2, "PBE0-D3(BJ)": 113.5, "r²SCAN-D4": 93.2, "LC-ωPBE-D3(BJ)": 138.6, "ωB97M-V in C-PCM": 127.4}, {"member": "SiH–Si under the dimer of a nine-atom cage cut from Si(100) and capped with H", "note": "Oxidation in several steps.", "ωB97M-V": 132.3, "PBE0-D3(BJ)": 113.8, "r²SCAN-D4": 79.0, "LC-ωPBE-D3(BJ)": 156.1, "ωB97M-V in C-PCM": 138.2}], "agreement": {"margin": 4.0, "all methods": {"on_each_member's_sign": {"agree": 4, "disagree": 0}, "on_each_pair's_order": {"agree": 2, "disagree": 3, "too_close_to_tell": 1}}, "PBE0-D3(BJ) against ωB97M-V": {"on_each_member's_sign": {"agree": 4, "disagree": 0}, "on_each_pair's_order": {"agree": 2, "disagree": 1, "too_close_to_tell": 3}, "mean_difference": -7.88, "mean_absolute_difference_as_percent_of_the_mean_size": 6.3, "mean_absolute_difference_in_changes_between_members_as_percent_of_their_mean_size": 115.5}, "r²SCAN-D4 against ωB97M-V": {"on_each_member's_sign": {"agree": 4, "disagree": 0}, "on_each_pair's_order": {"agree": 2, "disagree": 2, "too_close_to_tell": 2}, "mean_difference": -33.3, "mean_absolute_difference_as_percent_of_the_mean_size": 26.5, "mean_absolute_difference_in_changes_between_members_as_percent_of_their_mean_size": 185.4}, "LC-ωPBE-D3(BJ) against ωB97M-V": {"on_each_member's_sign": {"agree": 4, "disagree": 0}, "on_each_pair's_order": {"agree": 4, "disagree": 0, "too_close_to_tell": 2}, "mean_difference": 20.2, "mean_absolute_difference_as_percent_of_the_mean_size": 16.1, "mean_absolute_difference_in_changes_between_members_as_percent_of_their_mean_size": 40.8}, "ωB97M-V in C-PCM against ωB97M-V": {"on_each_member's_sign": {"agree": 4, "disagree": 0}, "on_each_pair's_order": {"agree": 4, "disagree": 0, "too_close_to_tell": 2}, "mean_difference": 8.85, "mean_absolute_difference_as_percent_of_the_mean_size": 7.0, "mean_absolute_difference_in_changes_between_members_as_percent_of_their_mean_size": 51.6}}}, {"quantity": "the path's highest free energy above the separate reactants at 25 °C, in kJ/mol", "methods_and_checks": ["Each cluster is a free molecule, whose name gives the bond that breaks after a dash, or as atoms 1 and 2 of its SMILES, and one step's rate isn't a film's etch rate. The functionals' values are def2-TZVPD single points by PySCF 2.15.1, in SMD water unless another continuum is named, on B3LYP-D4's structures, which a learned potential proposed, and with B3LYP-D4's vibrations. Any CCSD(T) is Psi4 1.11's DLPNO, with MP2's correction to the basis limit and ωB97M-V's solvation. The separate reactants are the cluster alone, and the etchant with its waters, each at 1 mol/L but for water, which is pure. Every method's barrier is along the path whose top is the lowest found by ωB97M-V, though it may start from a minimum beside that path, and every method's highest free energy is on that same path, which needn't be the lowest by the other methods. These calculations missed their check against measurements. ωB97M-V's barriers are 13 kJ/mol (17%) off on average for molecules in water, and order 49 of 53 clearly different pairs rightly, but its differences are about as far off as the measured ones are large. Against films' etch rates it's 27 kJ/mol (30%) off for Si, Ge and their compounds, and 44 (54%) too low for metals' oxides. It orders only 24 of 35 clear pairs of films rightly, and wrongly makes nitride faster than silica in dilute HF, and Ge slower than Si in H₂O₂.", "In our oxidations by peroxides, ωB97M-V is on average 14 kJ/mol (about 12% of the barrier) above CCSD(T) at 100 highest saddles whose O–O is over 1.7 Å, by up to 49, but on average level with it at 292 shorter ones. So a barrier with a long O–O is probably too high, and its choice between two mechanisms with unlike O–O lengths is unreliable.", "The products' complex is the lowest oxidised form that was found, which may lie further steps beyond the last saddle."], "members": [{"member": "SiH–Si at a corner of a ten-atom cage cut from silicon and capped with H, as on a (111) face", "ωB97M-V": 120.9, "PBE0-D3(BJ)": 118.7, "r²SCAN-D4": 95.1, "LC-ωPBE-D3(BJ)": 139.3, "ωB97M-V in C-PCM": 130.4}, {"member": "SiH₂–Si on an edge of a ten-atom cage cut from silicon and capped with H, as on a (100) face", "ωB97M-V": 129.2, "PBE0-D3(BJ)": 125.1, "r²SCAN-D4": 102.0, "LC-ωPBE-D3(BJ)": 149.6, "ωB97M-V in C-PCM": 142.0}, {"member": "SiH–Si across the dimer of a nine-atom cage cut from Si(100) and capped with H", "ωB97M-V": 120.2, "PBE0-D3(BJ)": 113.5, "r²SCAN-D4": 93.2, "LC-ωPBE-D3(BJ)": 138.6, "ωB97M-V in C-PCM": 127.4}, {"member": "SiH–Si under the dimer of a nine-atom cage cut from Si(100) and capped with H", "ωB97M-V": 132.3, "PBE0-D3(BJ)": 113.8, "r²SCAN-D4": 79.0, "LC-ωPBE-D3(BJ)": 156.1, "ωB97M-V in C-PCM": 138.2}], "agreement": {"margin": 4.0, "all methods": {"on_each_member's_sign": {"agree": 4, "disagree": 0}, "on_each_pair's_order": {"agree": 2, "disagree": 3, "too_close_to_tell": 1}}, "PBE0-D3(BJ) against ωB97M-V": {"on_each_member's_sign": {"agree": 4, "disagree": 0}, "on_each_pair's_order": {"agree": 2, "disagree": 1, "too_close_to_tell": 3}, "mean_difference": -7.88, "mean_absolute_difference_as_percent_of_the_mean_size": 6.3, "mean_absolute_difference_in_changes_between_members_as_percent_of_their_mean_size": 115.5}, "r²SCAN-D4 against ωB97M-V": {"on_each_member's_sign": {"agree": 4, "disagree": 0}, "on_each_pair's_order": {"agree": 2, "disagree": 2, "too_close_to_tell": 2}, "mean_difference": -33.3, "mean_absolute_difference_as_percent_of_the_mean_size": 26.5, "mean_absolute_difference_in_changes_between_members_as_percent_of_their_mean_size": 185.4}, "LC-ωPBE-D3(BJ) against ωB97M-V": {"on_each_member's_sign": {"agree": 4, "disagree": 0}, "on_each_pair's_order": {"agree": 4, "disagree": 0, "too_close_to_tell": 2}, "mean_difference": 20.2, "mean_absolute_difference_as_percent_of_the_mean_size": 16.1, "mean_absolute_difference_in_changes_between_members_as_percent_of_their_mean_size": 40.8}, "ωB97M-V in C-PCM against ωB97M-V": {"on_each_member's_sign": {"agree": 4, "disagree": 0}, "on_each_pair's_order": {"agree": 4, "disagree": 0, "too_close_to_tell": 2}, "mean_difference": 8.85, "mean_absolute_difference_as_percent_of_the_mean_size": 7.0, "mean_absolute_difference_in_changes_between_members_as_percent_of_their_mean_size": 51.6}}}, {"quantity": "the free energy of the whole reaction with the neutral reagent, between separate molecules with no explicit water at 25 °C, in kJ/mol", "methods_and_checks": ["Each cluster is a free molecule, whose name gives the bond that breaks after a dash, or as atoms 1 and 2 of its SMILES, and one step's rate isn't a film's etch rate. The functionals' values are def2-TZVPD single points by PySCF 2.15.1, in SMD water unless another continuum is named, on B3LYP-D4's structures, which a learned potential proposed, and with B3LYP-D4's vibrations. Any CCSD(T) is Psi4 1.11's DLPNO, with MP2's correction to the basis limit and ωB97M-V's solvation. The separate reactants are the cluster alone, and the etchant with its waters, each at 1 mol/L but for water, which is pure.", "Against eight measured equilibria, ωB97M-V's net reactions are 28 kJ/mol (109%) too favourable for the four in which HF replaces a borate's OH, and 6 (47%) off on average for the rest."], "members": [{"member": "SiH–Si at a corner of a ten-atom cage cut from silicon and capped with H, as on a (111) face", "ωB97M-V": -463.4, "PBE0-D3(BJ)": -438.4, "r²SCAN-D4": -453.0, "LC-ωPBE-D3(BJ)": -452.1, "CCSD(T)": -468.3, "ωB97M-V in C-PCM": -465.5}, {"member": "SiH₂–Si on an edge of a ten-atom cage cut from silicon and capped with H, as on a (100) face", "ωB97M-V": -463.4, "PBE0-D3(BJ)": -438.4, "r²SCAN-D4": -453.0, "LC-ωPBE-D3(BJ)": -452.1, "CCSD(T)": -468.3, "ωB97M-V in C-PCM": -465.5}, {"member": "SiH–Si across the dimer of a nine-atom cage cut from Si(100) and capped with H", "ωB97M-V": -470.1, "PBE0-D3(BJ)": -445.7, "r²SCAN-D4": -460.6, "LC-ωPBE-D3(BJ)": -462.5, "CCSD(T)": -475.1, "ωB97M-V in C-PCM": -471.9}, {"member": "SiH–Si under the dimer of a nine-atom cage cut from Si(100) and capped with H", "ωB97M-V": -472.0, "PBE0-D3(BJ)": -446.9, "r²SCAN-D4": -461.6, "LC-ωPBE-D3(BJ)": -462.8, "CCSD(T)": -476.9, "ωB97M-V in C-PCM": -473.8}], "agreement": {"margin": 4.0, "all methods": {"on_each_member's_sign": {"agree": 4, "disagree": 0}, "on_each_pair's_order": {"agree": 4, "disagree": 0, "too_close_to_tell": 2}}, "PBE0-D3(BJ) against ωB97M-V": {"on_each_member's_sign": {"agree": 4, "disagree": 0}, "on_each_pair's_order": {"agree": 4, "disagree": 0, "too_close_to_tell": 2}, "mean_difference": 24.9, "mean_absolute_difference_as_percent_of_the_mean_size": 5.3, "mean_absolute_difference_in_changes_between_members_as_percent_of_their_mean_size": 6.5}, "r²SCAN-D4 against ωB97M-V": {"on_each_member's_sign": {"agree": 4, "disagree": 0}, "on_each_pair's_order": {"agree": 4, "disagree": 0, "too_close_to_tell": 2}, "mean_difference": 10.2, "mean_absolute_difference_as_percent_of_the_mean_size": 2.2, "mean_absolute_difference_in_changes_between_members_as_percent_of_their_mean_size": 8.3}, "LC-ωPBE-D3(BJ) against ωB97M-V": {"on_each_member's_sign": {"agree": 4, "disagree": 0}, "on_each_pair's_order": {"agree": 4, "disagree": 0, "too_close_to_tell": 2}, "mean_difference": 9.85, "mean_absolute_difference_as_percent_of_the_mean_size": 2.1, "mean_absolute_difference_in_changes_between_members_as_percent_of_their_mean_size": 40.6}, "CCSD(T) against ωB97M-V": {"on_each_member's_sign": {"agree": 4, "disagree": 0}, "on_each_pair's_order": {"agree": 4, "disagree": 0, "too_close_to_tell": 2}, "mean_difference": -4.93, "mean_absolute_difference_as_percent_of_the_mean_size": 1.1, "mean_absolute_difference_in_changes_between_members_as_percent_of_their_mean_size": 0.9}, "ωB97M-V in C-PCM against ωB97M-V": {"on_each_member's_sign": {"agree": 4, "disagree": 0}, "on_each_pair's_order": {"agree": 4, "disagree": 0, "too_close_to_tell": 2}, "mean_difference": -1.95, "mean_absolute_difference_as_percent_of_the_mean_size": 0.4, "mean_absolute_difference_in_changes_between_members_as_percent_of_their_mean_size": 3.7}}}]}